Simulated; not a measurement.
{"formula": "CaMn7O12", "space_group": "Im-3", "property": "Raman spectrum", "method": {"name": "harmonic modes at Γ, from force constants by displacements in r²SCAN+U", "program": "The DFT code, with our own scripts for the modes and their symmetries", "known_error": "In our tests on 8 metals, half of 23 measured Raman lines were met within 2.1%, but three were 13 to 15% off."}, "notes": ["Only a few kinds of bond are examined in naming a mode's motion, so it may also stretch others.", "The lines' areas aren't calculated.", "Scattering by magnons is left out.", "The k-points can move a metal's low modes far: in our tests a denser mesh raised one by half in one metal, and made a large imaginary one real in another.", "The remaining notes are on the crystal's structure and ground state.", "r²SCAN+U can choose the wrong magnetic order, or give one to a crystal that really has none."], "caution": "Some of these results are doubtful; see the notes after them.", "values": {"lines_allowed_by_symmetry": 8, "strongest_line_cm-1": null, "strongest_line_percent_of_area": null, "strongest_line_efficiency_1e-9_per_cm_per_sr": null, "total_efficiency_1e-9_per_cm_per_sr": null, "lines": [{"frequency_cm-1": 186, "symmetry": "Tg", "kinetic_energy_and_motion": "O 100%"}, {"frequency_cm-1": 304, "symmetry": "Eg", "kinetic_energy_and_motion": "O 100%"}, {"frequency_cm-1": 319, "symmetry": "Tg", "kinetic_energy_and_motion": "O 100%; stretches Mn–O"}, {"frequency_cm-1": 351, "symmetry": "Tg", "kinetic_energy_and_motion": "O 100%; stretches Mn–O"}, {"frequency_cm-1": 430, "symmetry": "Ag", "kinetic_energy_and_motion": "O 100%"}, {"frequency_cm-1": 493, "symmetry": "Tg", "kinetic_energy_and_motion": "O 100%; stretches Mn–O"}, {"frequency_cm-1": 509, "symmetry": "Ag", "kinetic_energy_and_motion": "O 100%; stretches Mn–O"}, {"frequency_cm-1": 580, "symmetry": "Eg", "kinetic_energy_and_motion": "O 100%; stretches Mn–O"}], "optical_modes_by_where_symmetry_allows_them": {"Raman": "2Ag + 2Eg + 4Tg", "infrared": "11Tu", "neither Raman nor infrared": "2Au + 2Eu"}}, "structure": {"cell": {"a": 7.388}, "sites": [["Ca", "2a", 0, 0, 0], ["Mn", "6b", 0, 0.5, 0.5], ["Mn", "8c", 0.25, 0.25, 0.25], ["O", "24g", 0, 0.1783, 0.309]], "relaxed_in": "r²SCAN+U (U = 1.7 eV on Mn)", "starting_structure": "a calculated one from the Materials Project"}, "ground_state": {"method": "r²SCAN+U", "program": "dft", "energy_above_hull_meV_per_atom": 0, "magnetic_order": "ferromagnetic", "kind_of_order_is_decided_in_this_method": false}, "notes_on_the_results": {"notes": ["In r²SCAN+U the crystal has no gap, so any laser would be in resonance.", "A separate calculation of its harmonic spectrum, by frozen waves, found no imaginary mode at its own wavevectors.", "The remaining notes are on the crystal's structure and ground state.", "The Mn ions lie on a symmetry axis and, by a rough count from the net moment, may have their d level partly filled, and no run started from a Jahn–Teller distortion that alternates from ion to ion. So r²SCAN+U could have missed a gap that needs such a distortion, or an order of the orbitals or charges.", "The ground state's Fermi level lies about 1.0 eV above a gap of about 0.5 eV, with 3 electrons between them for every 20 atoms.", "The crystal comes out as a metal with its U, which suits insulators: a U favours moments, and an order of charges or orbitals that would open a gap can be missed."]}, "run_times": {"this_property": ["r²SCAN+U finite-difference Γ-point phonons with their ground state (20 atoms, 8×8×8 k-mesh, spin-polarised): 17 min on 16 vCPUs (AMD EPYC)."]}}